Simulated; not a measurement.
{"film": "amorphous In–Ga oxide (In:Ga = 1:1)", "atoms_in_a_cell": {"In": 36, "Ga": 36, "O": 108}, "method": "Plane-wave PAW calculations in our DFT code, on periodic amorphous cells of about 72 metal atoms, which a learned potential quenched and r²SCAN relaxed. The other methods are single points there, and the nuclei are at rest. DD-PBE0 has 1/ε∞ of exact exchange, and HISS is a double range-separated hybrid. DD-RSH-CAM has Thomas and Fermi's range here, counting the d shells, which isn't fitted to ε(q) as the published method's is. In the gaps that share is 0.275 and that range 1.28 Å⁻¹, while for ε∞ DD-PBE0's share is 1.11 over r²SCAN's ε∞ of the cell. The structures are from the one k-point (¼, ¼, ¼), and the levels and masses from a 2×2×2 mesh that includes Γ. Permittivities are by perturbation theory, with the field on a shifted 2×2×2 mesh. The middle of the smooth cutoff is at 540 eV, or 510 in the hybrids and 570 in TASK, and the ageing's trials were at 330.", "film's_making": "The film is modelled by 8 cubic, periodic and stoichiometric cells of 180 atoms, with no surface and no hydrogen of their own. A learned potential cooled each from a melt, at 10 K/ps from 1,900 to 700 K, at no pressure. r²SCAN relaxed the cells to zero pressure, though a cube keeps a shear stress of about 1 GPa, and aged them: it put a vacancy (neutral, and +2) or a proton at each O, or a hydride beside each metal atom, relaxed, undid that and relaxed again, and kept any form that was over 0.04 eV lower with no O–O or metal–metal bond. A wider search can still find lower ones. A sputtered or ALD film isn't made so, and its structure may differ.", "definitions": "The gap is from the highest filled level to the lowest empty one. The former is a localised tail state, so it isn't a Tauc gap. An edge's zero is the electrostatic potential within 0.5 Å of the O nuclei, less the free atom's, as a mean. It depends on the PAW datasets, so only changes between films in one method mean anything. Those aren't band offsets, since the zero moves with O's neighbours, as a core level does. The mass is the mean of three at the conduction band's minimum, with no carriers. The ions' part is harmonic and at fixed strain, and one soft mode can raise it greatly, so a film's is its cells' median. A metal atom is bonded to each O within 2.65 Å for In, 2.4 for Ga and 2.5 for Zn. The number of atoms that a state is spread over is the inverse of the sum of their shares' squares. Bragg strength is the mean of the three largest |⟨exp(ik·r)⟩|², and crystal-like atoms are counted by Steinhardt's q₆, each for the more ordered of the cations and the anions. A cell that passed 0.35 or 25% was dropped.", "known_errors": "In one cell of InGaZnO₄, Γ alone gave gaps within 0.05 eV (1.1%) of this mesh's in r²SCAN, TASK, HSE06, PBE0, DD-RSH-CAM and G₀W₀, and finer meshes raised r²SCAN's ε∞ by 0.4%. G₀W₀'s gap there, at Γ, was 21% wider from HSE06 than from r²SCAN. Before any ageing, eight cells of InGaZnO₄ that were three times as large had mean gaps at Γ 11 ± 4% narrower in r²SCAN and 7 ± 2% in HSE06 than eight of this size (with standard errors). So the gap isn't converged in size, probably since a larger cell holds a deeper tail state. In r²SCAN those cells were 1.3 ± 0.8% denser, and their mean bonds 0.1 to 0.2% longer. For ten cells drawn at random across the films, r²SCAN in VASP (at 600 eV, with its own PAW datasets) gave gaps at Γ 1.2 to 2.7% narrower than our DFT code's, and pressures of 0.8 to 1.1 GPa, which our DFT code's stiffnesses turn into 0.8 to 1.2% more volume. With harder datasets, at 750 eV and Γ alone, one of them had −0.6 GPa.", "lab_check": "Against measured films, r²SCAN's densities of InGaZnO₄, In₂O₃ and Ga₂O₃ were 2.3% off and the peaks of six bond lengths 0.9% (root mean squares), within our bars of 5 and 2%. Ten measured gaps, of eight compositions from In:Ga:Zn 1:0:1 to Ga₂O₃, were compared with the nearest of ours. On average HSE06's were 21% too narrow, which misses our bar of 15%, r²SCAN's 56%, TASK's 25% and those of G₀W₀ on r²SCAN 6%, while HISS's were 8% too wide, DD-PBE0's 9% and DD-RSH-CAM's 34%. A measured gap is an extrapolated onset, which leaves out the tail states that set these. HSE06's changes with composition were off by 18% of the measured changes (0.14 eV), within our bar of 50%. With no bar set, for InGaZnO₄ and Ga₂O₃ the root of DD-PBE0's ε∞ was 3 to 5% under the refractive index at 620 to 980 nm, and that ε∞ with the ions' part was 1 and 10% over the static permittivity. The masses and edges weren't checked.", "cell": 8, "structure_in_r²SCAN": {"cube's_side_Å": 13.1634, "positions_Å": ["In 11.186 4.798 12.153", "In 11.237 11.569 2.251", "In 0.130 9.349 9.785", "In 3.750 0.379 4.554", "In 10.827 1.438 5.168", "In 1.370 3.647 9.119", "In 7.429 3.118 6.729", "In 8.508 12.278 10.557", "In 5.023 4.913 8.641", "In 10.159 9.761 8.970", "In 0.700 10.122 0.470", "In 3.457 5.015 11.799", "In 12.891 6.580 6.993", "In 2.745 7.324 1.684", "In 9.581 11.386 5.200", "In 8.682 6.761 0.135", "In 2.960 5.808 6.287", "In 7.170 0.691 4.680", "In 11.663 11.601 11.655", "In 8.635 3.720 9.896", "In 0.138 1.604 3.079", "In 6.639 1.254 12.954", "In 0.634 3.246 12.857", "In 9.074 9.199 2.497", "In 10.984 8.269 4.976", "In 7.608 3.351 2.677", "In 7.044 9.819 11.777", "In 3.370 11.255 8.140", "In 4.855 12.013 1.687", "In 11.798 12.553 8.256", "In 0.319 3.479 5.812", "In 10.251 1.716 12.774", "In 7.642 7.175 9.875", "In 3.371 1.659 7.707", "In 11.171 3.439 8.085", "In 0.444 10.309 6.711", "Ga 6.716 5.985 6.462", "Ga 5.772 2.426 10.123", "Ga 4.689 12.297 11.283", "Ga 4.863 3.336 5.025", "Ga 3.146 1.827 11.241", "Ga 11.324 8.425 12.462", "Ga 2.679 4.154 3.182", "Ga 10.814 6.729 9.587", "Ga 1.247 11.823 3.023", "Ga 3.237 9.967 4.109", "Ga 4.972 8.670 6.505", "Ga 0.653 8.892 3.913", "Ga 12.575 1.310 10.350", "Ga 3.861 9.689 12.659", "Ga 5.502 5.428 1.483", "Ga 2.115 0.439 0.609", "Ga 6.659 10.172 8.520", "Ga 0.880 6.831 12.164", "Ga 6.259 0.061 8.222", "Ga 1.068 0.413 6.044", "Ga 7.998 6.312 3.464", "Ga 9.725 1.101 2.525", "Ga 0.246 5.680 3.570", "Ga 5.925 8.570 1.687", "Ga 4.390 2.446 1.742", "Ga 8.548 12.177 0.499", "Ga 2.138 6.707 9.388", "Ga 6.795 4.541 12.229", "Ga 4.444 8.477 9.714", "Ga 6.300 10.837 4.235", "Ga 8.864 0.852 7.478", "Ga 8.018 8.743 5.750", "Ga 9.933 4.938 5.421", "Ga 10.812 3.813 1.943", "Ga 11.113 6.759 2.150", "Ga 1.597 12.248 10.748", "O 3.874 0.756 1.184", "O 1.765 6.938 7.615", "O 8.415 4.930 6.502", "O 7.951 1.221 2.863", "O 2.602 9.201 0.709", "O 7.708 9.545 4.138", "O 7.899 0.335 9.049", "O 1.725 0.254 4.243", "O 11.722 0.557 11.804", "O 3.938 4.270 1.755", "O 5.554 11.566 8.025", "O 1.475 12.015 1.113", "O 4.772 9.945 5.155", "O 6.118 2.693 1.183", "O 3.298 12.187 10.034", "O 5.685 4.400 6.509", "O 11.774 3.144 0.402", "O 9.421 7.805 9.025", "O 13.077 4.403 7.789", "O 9.648 9.411 6.306", "O 2.451 8.350 3.573", "O 4.098 11.539 12.871", "O 10.682 10.080 3.839", "O 0.004 5.260 12.561", "O 4.779 6.916 6.205", "O 12.962 8.564 5.678", "O 1.601 10.402 4.952", "O 5.601 9.116 13.107", "O 1.849 5.200 10.387", "O 10.130 12.775 6.875", "O 11.381 9.470 10.908", "O 10.396 4.964 9.282", "O 10.172 0.075 1.052", "O 0.306 10.168 2.624", "O 3.640 9.530 10.894", "O 3.135 4.305 7.817", "O 8.505 0.518 12.236", "O 8.293 10.595 9.146", "O 8.759 10.972 12.224", "O 8.915 1.773 5.686", "O 0.630 10.832 11.462", "O 7.602 7.727 1.896", "O 4.892 1.050 11.553", "O 8.072 8.015 11.801", "O 9.752 7.348 3.397", "O 1.477 2.070 6.901", "O 4.810 7.135 1.910", "O 11.772 1.529 8.683", "O 2.716 3.144 12.447", "O 13.067 8.160 13.047", "O 4.156 9.267 8.037", "O 12.776 12.756 2.931", "O 7.823 5.381 10.933", "O 6.584 2.798 4.564", "O 7.552 11.850 5.261", "O 7.000 2.821 11.520", "O 6.274 8.873 9.869", "O 0.076 2.936 10.791", "O 11.018 6.396 5.907", "O 11.174 2.248 3.101", "O 3.195 11.497 3.093", "O 7.530 7.047 5.161", "O 5.645 10.187 2.535", "O 5.242 5.357 12.744", "O 11.808 5.105 2.876", "O 9.309 2.804 1.388", "O 3.578 4.646 4.716", "O 9.090 11.103 1.899", "O 11.781 10.697 0.349", "O 10.336 8.136 0.884", "O 10.523 11.916 9.900", "O 6.738 9.081 7.004", "O 2.528 6.527 12.903", "O 1.994 0.495 11.930", "O 7.503 5.120 0.657", "O 0.232 12.908 9.725", "O 10.315 5.520 0.883", "O 5.043 1.190 8.940", "O 6.759 3.434 8.851", "O 10.207 12.958 3.916", "O 12.005 10.322 8.223", "O 13.051 12.303 6.594", "O 6.698 12.574 0.751", "O 4.435 1.790 5.969", "O 6.329 11.624 10.853", "O 9.996 3.275 11.412", "O 6.533 5.200 3.044", "O 0.979 3.487 3.730", "O 12.622 7.468 3.250", "O 10.851 6.793 11.481", "O 0.780 5.591 5.385", "O 12.251 7.495 8.753", "O 3.845 2.343 3.501", "O 12.828 1.525 5.229", "O 9.229 2.579 8.189", "O 4.004 6.702 9.678", "O 4.547 3.795 10.392", "O 6.967 0.974 6.816", "O 6.554 6.342 8.293", "O 1.218 7.778 10.572", "O 1.762 5.711 2.563", "O 9.117 4.747 3.716", "O 11.168 3.590 5.930", "O 5.507 12.656 3.818", "O 2.864 12.824 6.795", "O 1.546 10.246 8.454", "O 2.456 1.942 9.561", "O 1.148 1.883 1.251"], "greatest_shear_stress_from_being_held_cubic_GPa": 1.5}, "network_in_r²SCAN": {"percent_of_atoms_by_their_number_of_bonds": {"In": {"5": 47, "6": 50, "7": 3}, "Ga": {"4": 56, "5": 44}, "O": {"2": 1, "3": 65, "4": 34}}, "bonds'_quartiles_Å": {"In–O": [2.111, 2.162, 2.232], "Ga–O": [1.847, 1.88, 1.935]}, "percent_of_linked_polyhedra_that_share": {"a corner": 77, "an edge": 22, "a face": 1}, "radius_of_a_cell's_widest_void_to_the_nuclei_Å": 2.4, "Bragg_strength": 0.13, "percent_of_crystal-like_atoms": 1, "mean_Bader_charges_e": {"In": 1.96, "Ga": 1.95, "O": -1.3}}, "edge_states_in_HSE06": {"highest_filled": {"atoms_that_it_is_spread_over": 4, "percent_on": {"In": 2, "Ga": 2, "O": 96}}, "lowest_empty": {"atoms_that_it_is_spread_over": 161, "percent_on": {"In": 30, "Ga": 18, "O": 53}}}, "warnings_on_these_values": ["permittivities: soft_polar_mode"], "values": {"gap, in eV": {"r²SCAN": 1.48, "TASK": 2.5, "HSE06": 2.55, "HISS": 3.57, "DD-PBE0": 3.5, "DD-RSH-CAM": 4.27, "G₀W₀ on r²SCAN": 2.97}, "valence edge against a reference at the O atoms, in eV": {"r²SCAN": -10.22, "TASK": -10.76, "HSE06": -11.01, "HISS": -12.09, "DD-PBE0": -11.61, "DD-RSH-CAM": -12.38}, "conduction edge against a reference at the O atoms, in eV": {"r²SCAN": -8.74, "TASK": -8.26, "HSE06": -8.45, "HISS": -8.52, "DD-PBE0": -8.1, "DD-RSH-CAM": -8.11}, "electron's effective mass, in m₀": {"r²SCAN": 0.234, "TASK": 0.284, "HSE06": 0.253}, "optical permittivity ε∞": {"r²SCAN": 4.01, "DD-PBE0": 3.66}, "ions' part of the static permittivity": {"r²SCAN": 9.9}, "density, in g/cm³": {"r²SCAN": 6.09}, "mean In–O bond, in Å": {"r²SCAN": 2.179}, "mean Ga–O bond, in Å": {"r²SCAN": 1.904}, "mean number of bonds of In": {"r²SCAN": 5.56}, "mean number of bonds of Ga": {"r²SCAN": 4.44}, "mean number of bonds of O": {"r²SCAN": 3.33}}, "ageing_in_r²SCAN": {"trials": 406, "of_which_lowered_the_cell": 1, "lower_forms_taken": 1, "each_cell's_fall_in_energy_eV": [0.06], "like_trials_afterwards_at_random_sites": 24, "falls_of_over_0.04_eV_in_those": []}, "note_on_the_runs": "A run of the ageing, or of its test, holds dozens to hundreds of relaxations, of which only the longest gives the steps and atoms below. A figure in a warning there is one run's.", "run_times": ["anneals by molecular dynamics, and relaxations with a learned potential, and not DFT, 7 runs (180 atoms): 117 to 1,114 s each on one shared H100.", "r²SCAN relaxation of the atoms and the volume, in our DFT code (180 atoms): 43 s on 16 vCPUs (AMD EPYC).", "r²SCAN relaxations that age the cell, in our DFT code, 2 runs (181 atoms): 120 to 1,211 s each on one H200.", "r²SCAN relaxation of the atoms and the volume, in our DFT code (180 atoms): 9 s on one H200.", "permittivities by perturbation theory, in r²SCAN and then DD-PBE0, in our DFT code (180 atoms): 209 s on one H200.", "single points in r²SCAN, TASK, HSE06, HISS, DD-PBE0, DD-RSH-CAM, with the search for lower states, in our DFT code (180 atoms): 236 s on one H200.", "G₀W₀ on r²SCAN, in our DFT code (180 atoms): 45 s on one H200.", "effective masses by perturbation theory, in r²SCAN, TASK and HSE06, in our DFT code (180 atoms): 27 s on one H200.", "r²SCAN relaxations that test the cell's ageing, in our DFT code (179 atoms): 83 s on one H200."]}